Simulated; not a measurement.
{"formula": "Na2CrCl4", "space_group": "P2_1/c", "property": "dielectric response", "method": {"name": "r²SCAN+U (U = 1 eV on Cr) finite displacements for the vibrations and the Born charges, by forces and Berry phases, and HSE06 perturbation theory for the electronic permittivity, at 0 K, in its magnetic order", "program": "dft", "known_error": "In our tests of this method on magnetic insulators in which HSE06 gave a value, most of them with a U, the electronic permittivity was typically 5% from the measured one (12 crystals, whose mean errors reached 10%), and the static one typically 7% (15, many measured at room temperature, whose mean errors reached 21%)."}, "notes": ["Perturbation theory here doesn't take r²SCAN with spin, so the electronic permittivity is HSE06's, on the same structure.", "The indices and the reflectance, at normal incidence, hold well below the gap and above the vibrations, and the polarisability is by Clausius and Mossotti's relation. A single permittivity is a mean over directions, and the single index and the reflectance follow from the mean electronic permittivity. The principal indices are listed lowest first, and the birefringence is their spread.", "Tensors have x along a and y in the plane of a and b, and a Born tensor is that of the atom at its site's listed position, with a row for each direction of the field. An element's sites are numbered in the structure's order.", "The listed frequencies are harmonic, at Γ and transverse, with each degenerate set given once. Stability away from Γ wasn't calculated.", "The remaining notes are on the crystal's structure and ground state.", "In our tests on five chlorides and bromides, the gap in r²SCAN with a U was up to 1.5 eV too narrow.", "r²SCAN+U can choose the wrong magnetic order, or give one to a crystal that really has none."], "values": {"static_permittivity": 7.01, "electronic_permittivity": 2.76, "ionic_permittivity": 4.25, "refractive_index": 1.66, "principal_refractive_indices": [1.628, 1.672, 1.681], "birefringence": 0.053, "reflectance_below_the_gap": 0.062, "electronic_polarisability_Å3_per_formula_unit": 13.9, "static_permittivity_tensor": [[6.93, 0, -1.16], [0, 7.56, 0], [-1.16, 0, 6.53]], "electronic_permittivity_tensor": [[2.8, 0, 0.06], [0, 2.8, 0], [0.06, 0, 2.68]], "born_charges_e": [{"site": "Na", "mean": 1.16, "tensor": [[1.06, -0.03, 0.02], [-0.01, 1.18, -0.16], [0.01, -0.07, 1.23]]}, {"site": "Cr", "mean": 1.89, "tensor": [[2.13, 0.04, 0.23], [0.07, 1.94, -0.05], [0.26, -0.15, 1.59]]}, {"site": "Cl1", "mean": -1.0, "tensor": [[-0.87, -0.03, 0.03], [-0.02, -1.29, -0.15], [0.01, -0.19, -0.83]]}, {"site": "Cl2", "mean": -1.1, "tensor": [[-1.26, -0.03, -0.17], [-0.04, -0.86, -0.2], [-0.15, -0.17, -1.19]]}], "infrared_active_frequencies_cm-1": [61, 67, 77, 90, 100, 110, 115, 120, 128, 139, 141, 152, 171, 176, 189, 201, 207, 275, 276, 311, 325], "permittivity_that_each_adds": [0.19, 0.11, 0.31, 0.26, 0.15, 0.87, 0.0, 0.34, 0.0, 0.0, 0.4, 0.67, 0.18, 0.01, 0.0, 0.05, 0.27, 0.07, 0.25, 0.11, 0.01], "other_optical_frequencies_cm-1": [59, 67, 92, 113, 115, 116, 127, 127, 128, 143, 152, 187, 197, 198, 208, 221, 254, 257], "highest_polar_longitudinal_frequency_cm-1": 338}, "structure": {"cell": {"a": 3.948, "b": 11.529, "c": 6.939, "beta": 92.33}, "sites": [["Na", "4e", 0.4845, 0.1816, 0.5941], ["Cr", "2a", 0, 0, 0], ["Cl", "4e", 0.0106, 0.6963, 0.6158], ["Cl", "4e", 0.44, 0.0473, 0.2421]], "relaxed_in": "r²SCAN+U (U = 1 eV on Cr)", "starting_structure": "a measured one from the Crystallography Open Database"}, "ground_state": {"method": "r²SCAN+U", "program": "dft", "energy_above_hull_meV_per_atom": 4, "magnetic_order": "antiferromagnetic"}, "notes_on_the_results": {"notes": ["Of the 4.25 that the ions add to the mean permittivity, 0.87 comes from the vibration at 110 cm⁻¹ (kinetic energy 67% Na and 23% Cl), 0.67 from that at 152 cm⁻¹ (50% Na and 47% Cl) and 0.40 from that at 141 cm⁻¹ (41% Cl, 33% Cr and 25% Na). The lowest vibration that adds 0.1 or more is at 61 cm⁻¹ (58% Cl and 33% Cr), and adds 0.19. The polar vibrations' mean frequency, weighted by what each adds and taken over inverse squares, is 112 cm⁻¹.", "The lowest optical vibration's kinetic energy is 68% Cl and 32% Na, and the highest one's 56% Cr and 43% Cl.", "The structure's symmetry forbids piezoelectricity.", "For comparison, the crystal was relaxed again and calculated wholly in PBEsol, with a U of 2.8 eV on Cr. Its volume there is 1.4% smaller. Its gap on the k-mesh is then 1.94 eV. That gives a mean electronic permittivity of 3.05 and a static one of 7.55, with the lowest vibration at 57 cm⁻¹. That relaxation, and any run in PBEsol with phonons or Berry phases, count in this record's times, but not in its values."]}, "run_times": {"this_property": ["r²SCAN+U finite-difference Γ-point phonons with their ground state (28 atoms, 24 k-points, spin-polarised): 7.9 min on 16 vCPUs (Intel Xeon).", "r²SCAN+U single point with Berry-phase polarisation, 22 runs (28 atoms, 60 k-points, spin-polarised): 15 to 99 s each on 16 vCPUs, summing to 23 min.", "HSE06 single point (28 atoms, 8 k-points, spin-polarised): 4.5 min on 16 vCPUs (AMD EPYC).", "HSE06 DFPT permittivity and Born charges with their ground state (28 atoms, 8 k-points, further k-points of its own for the field's response, spin-polarised): 4.9 min on 32 vCPUs (AMD EPYC).", "PBEsol+U single point, 2 runs (28 atoms, 18 k-points, spin-polarised): 22 to 24 s each on 4 vCPUs (AMD EPYC).", "PBEsol+U single point (28 atoms, 72 k-points, spin-polarised): 15 s on 16 vCPUs (AMD EPYC).", "PBEsol+U search for the lowest filling of the orbitals (28 atoms, 6 k-points, spin-polarised, light settings): 12 s on 4 vCPUs (AMD EPYC).", "PBEsol+U relaxation (28 atoms, 18 k-points, spin-polarised, 5 steps): 20 s on 16 vCPUs (AMD EPYC).", "PBEsol+U single point with band energies, 2 runs (28 atoms, 72 k-points, spin-polarised): 17 s (bands at 6 k-points) and 46 s (bands at 68 k-points) on 16 vCPUs (AMD EPYC).", "PBEsol+U DFPT Γ-point phonons, permittivity and Born charges with their ground state (28 atoms, 24 k-points, further k-points of its own for the field's response, spin-polarised): 1.9 min on 16 vCPUs (AMD EPYC).", "Together these used 13 vCPU-hours."]}}